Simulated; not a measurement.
{"formula": "AgCuHgSnTe4", "space_group": "I-4", "property": "surface energy and work function", "of": {"face": "(1 1 2)", "terminations": ["Te, with 3 Te at 0.25 Å beneath it as cut", "AgCuHgSn, with 3 Te at 0.85 Å beneath it as cut"]}, "method": {"name": "r²SCAN+rVV10 on a slab", "program": "dft", "known_error": "In our r²SCAN tests, work functions were 0.2 eV too low on average and up to 0.7 (37 faces of 16 crystals), and five elements' mean surface energies within 21% of measurement; compounds' are untested."}, "notes": ["The surface stress is rough: in our test on one face of a metal, it went from 0.8 to 1.9 N/m with the mesh and the thickness.", "The cut breaks 1.4 Ag–Te (2.76 Å), 1.4 Cu–Te (2.55 Å), 1.4 Hg–Te (2.84 Å) and 1.4 Sn–Te (2.80 Å) bonds per nm², for the two new faces together.", "The slab's two sides differ, so its energy and stress are their means, and any pair of numbers is in the order of the terminations.", "The slab is bare and stoichiometric. A learned potential (PET-OMat) chose its cut and starting positions, from which r²SCAN+rVV10 relaxed it, with its middle held. A reconstruction may have been missed, and no other thickness was tried.", "The values leave out spin–orbit coupling.", "The remaining notes are on the crystal's structure and ground state.", "r²SCAN+rVV10 puts Cu's and Ag's filled d levels too high, so such a compound's gap is typically 0.6 to 1.1 eV too narrow, and can close."], "values": {"mean_surface_energy_J_per_m2": 0.44, "work_function_eV": [5.7, 4.44], "mean_tensile_surface_stress_averaged_over_directions_N_per_m": 0.4, "outer_atoms_move_out_from_slab_middle_A": [{"Te": 0.03}, {"Ag": -0.63, "Cu": -0.61, "Hg": -0.69, "Sn": 0.66}]}, "structure": {"cell": {"a": 6.367, "c": 12.411}, "sites": [["Ag", "2a", 0, 0, 0], ["Cu", "2b", 0, 0, 0.5], ["Hg", "2c", 0, 0.5, 0.25], ["Sn", "2d", 0, 0.5, 0.75], ["Te", "8g", 0.2331, 0.2397, 0.6133]], "relaxed_in": "r²SCAN+rVV10", "starting_structure": "a calculated one from the Open Quantum Materials Database", "slab": {"atoms": 24, "thickness_A": 10.9, "surface_cell": {"a": 7.67, "b": 9.0, "gamma": 90.0}}}, "ground_state": {"method": "r²SCAN+rVV10", "program": "dft", "energy_above_hull_meV_per_atom": 10, "magnetic_order": "none"}, "run_times": {"this_property": ["The learned potential PET-OMat, first guess at the structure, which DFT may not use (8 atoms): 8 s on 4 vCPUs (AMD EPYC).", "The learned potential PET-OMat, screening and relaxations of candidate slabs, 3 runs (at most 112 atoms): from 68 s (1 face) to 3.8 min (14 faces) on 16 vCPUs, summing to 6.3 min.", "r²SCAN+rVV10 relaxation in a fixed cell, 7 runs (cell with vacuum): from 79 s (24 atoms, 20 k-points, 5 steps) to 8.9 min (48 atoms, 20 k-points, 12 steps) on 16 vCPUs (AMD EPYC), summing to 31 min.", "r²SCAN+rVV10 single point, 12 runs: from 52 s (8 atoms, 864 k-points) to 4.1 min (48 atoms, 40 k-points, cell with vacuum) on 16 vCPUs (AMD EPYC), summing to 30 min.", "r²SCAN+rVV10 single point with band energies, 4 runs (cell with vacuum): from 2.7 min (24 atoms, 72 k-points, bands at 20 k-points) to 5.4 min (48 atoms, 45 k-points, bands at 17 k-points) on 16 vCPUs (AMD EPYC), summing to 18 min.", "Together these used 23 vCPU-hours.", "These runs were for 7 cuts of its faces together."]}}